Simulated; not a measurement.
{"formula": "CuZnPdO4", "space_group": "Imma", "property": "magnetic ground state among collinear orders", "method": {"name": "r²SCAN", "program": "dft", "known_error": "On insulators without a U in our tests, it told rightly whether a magnet has a net moment or is an antiferromagnet in 124 of 135, missed measured ordered moments by 0.4 μB on average, and gave an order to 9 of 22 that really have none. Its competing phases and elements may have used one too. Put on one zero, their energies agreed within 0.13 meV per atom in nine of ten, but about one magnetic run in fifty ended in another state."}, "notes": ["The moments are spins alone, and a site's is that within a sphere whose radius is about 0.4 of its atom's shortest bond.", "A label such as O1 counts that element's sites, in the structure's order.", "r²SCAN binds monovalent Cu in oxides too weakly against divalent Cu and the metal, by about 0.1 eV for each Cu atom in our test against measurement. So it makes Cu₂O unstable against CuO and Cu, though the real one is stable."], "caution": "Some of these results are doubtful; see the notes after them.", "values": {"magnetic_order": "antiferromagnetic", "kind_of_order_is_decided_in_this_method": true, "net_moment_μB_per_formula_unit": 0.0, "site_moments_μB": {"Cu": [0.66, -0.66], "O1": [0.15, -0.15, 0.0]}, "list_of_orders": [{"order": "the ground state's order (spins opposed in half of the Cu–Cu pairs at 2.84 Å, half at 5.40 Å and all at 5.95 Å)", "energy_meV_per_magnetic_atom": -6.5}, {"order": "spins opposed in none of the Cu–Cu pairs at 2.84 Å, half at 5.40 Å and all at 5.95 Å", "energy_meV_per_magnetic_atom": -3.1}, {"order": "spins opposed in half of the Cu–Cu pairs at 2.84 Å, half at 5.40 Å and none at 5.95 Å", "energy_meV_per_magnetic_atom": -2.8}, {"order": "spins opposed in half of the Cu–Cu pairs at 2.84 Å, none at 5.40 Å and none at 5.95 Å", "energy_meV_per_magnetic_atom": -2.6}, {"order": "parallel spins", "energy_meV_per_magnetic_atom": 0}, {"order": "spins opposed in all of the Cu–Cu pairs at 2.84 Å, half at 5.40 Å and all at 5.95 Å", "energy_meV_per_magnetic_atom": 5.7}]}, "structure": {"cell": {"a": 5.684, "b": 5.952, "c": 9.02}, "sites": [["Cu", "4c", 0.25, 0.25, 0.25], ["Zn", "4e", 0, 0.25, 0.6577], ["Pd", "4a", 0, 0, 0], ["O", "8h", 0, 0.0277, 0.2226], ["O", "8i", 0.2358, 0.25, 0.9856]], "relaxed_in": "r²SCAN", "starting_structure": "a calculated one from the Alexandria database"}, "ground_state": {"method": "r²SCAN", "program": "dft", "energy_above_hull_meV_per_atom": 1}, "notes_on_the_results": {"notes": ["By their coarse meshes of k-points, the list's energies can be several meV off.", "Spins are opposed in half of the Cu–Cu pairs at 2.84 Å. The spins form (110) layers 2.1 Å apart, two up and two down.", "This is the lowest state found from 13 collinear starts. The list's distances and energies, per Cu, are from rougher runs with fewer k-points, on the structure relaxed from parallel spins. With the two compared states relaxed and with the full k-points, this state lies 7.1 meV per Cu below parallel spins. The list leaves out further states, from +2.2 up. In the list, the state at 0 is a metal.", "Without a U, the gap in r²SCAN of a compound with moments on an open d shell can be several times too narrow."]}}